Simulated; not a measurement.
{"formula": "AgMg2AlSe4", "space_group": "I-42m", "property": "core-level shift in X-ray photoemission", "of": {"line": "Ag 3d", "reference": "silver, in space group 225"}, "method": {"name": "r²SCAN without spin–orbit coupling, with a core electron taken out of one atom in a supercell of 64 atoms, and the valence electrons relaxed (ΔSCF). Our own script subtracts the reference crystal's result", "program": "VASP 6.6.1, with our DFT code and pydefect 0.10.1 for a charged supercell's images", "known_error": "In our tests on 31 lines of mostly covalent crystals with a gap and no oxygen or halogen, it missed the measured shifts by 0.3 eV on average, usually too high, and by about 0.9 in diamond, AlN and ZnS, while in ionic oxides most shifts were about 1 eV too high."}, "notes": ["The hole leaves the supercell charged. The screening part includes a correction of +0.35 eV for its periodic images, with the electrons' permittivity of 4.9 to 5.1 that our DFT code gives in r²SCAN.", "Counted from the valence band's top, as the known error's measurements of such crystals are too, a shift tells as much of that top as of the atom's charge. Counted from the Fermi level, as most spectra are, the line would lie higher by up to that top's real distance from the conduction band. The top is r²SCAN's, whose error differs between kinds of state, so a small shift between two crystals with unlike tops may be the functional's.", "A positive shift is a higher binding energy than the reference's. The initial-state part is from the level's depth in the ground state, and the screening part is positive where the hole is screened less well than in the reference. Satellites, vibrations and surfaces are left out.", "The level's depth is from the crystal's own cell, and the screening part from two runs of the supercell with the same settings, with the hole and without. There the hole's atom is a species of its own, and the others may have softer PAW files.", "The reference was calculated at its measured structure.", "The remaining notes are on the crystal's structure and ground state.", "r²SCAN+rVV10 puts Cu's and Ag's filled d levels too high, so such a compound's gap is typically 0.6 to 1.1 eV too narrow, and can close."], "values": {"binding_energy_from_the_valence_band_top_eV": 367.07, "binding_energy_shift_eV": -1.23, "initial_state_part_eV": -2.37, "screening_part_eV": 1.13, "counted_from": "the valence band's top", "reference_counted_from": "the Fermi level"}, "structure": {"cell": {"a": 5.972, "c": 11.287}, "sites": [["Ag", "2a", 0, 0, 0], ["Mg", "4d", 0, 0.5, 0.25], ["Al", "2b", 0, 0, 0.5], ["Se", "8i", 0.2305, 0.2305, 0.3775]], "relaxed_in": "r²SCAN+rVV10", "starting_structure": "a calculated one from the Alexandria database"}, "ground_state": {"method": "r²SCAN+rVV10", "program": "our DFT code", "energy_above_hull_meV_per_atom": 10, "magnetic_order": "none"}, "run_times": {"this_property": ["Our DFT code, r²SCAN DFPT permittivity and Born charges with their ground state (8 atoms, 5×5×5 k-mesh, further k-points of its own for the field's response): 19 s on 16 vCPUs (AMD EPYC).", "pydefect, image-charge correction: 2 s on 4 vCPUs (AMD EPYC).", "Its runs, timed or not, include those on its reference."]}}